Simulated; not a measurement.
{"material": "amorphous SiO₂/largely crystalline HfO₂ with an oxide layer of 50% Li and 50% U", "family": "dipole layers between amorphous silica and largely crystalline hafnia", "design": {"dopant": "Li", "codopant": "U", "share": 50}, "added_cations_1e14_per_cm2": {"Li": 3.63, "U": 3.63}, "method": "Learned potentials made this structure. NEP89 quenched the two films, and PET-MAD relaxed them, and then, with every mass set to 25 u, melted the middle of the stack at 5000 K, held it at 3200 K for 4.5 ps, cooled it to 1400 K in 9 ps and then to 100 K, and relaxed it. r²SCAN at 500 eV (PAW, Γ point, dipole correction) then relaxed it for up to 12 steps, towards 0.12 eV/Å. Atoms tagged 0 stayed where the potentials put them, and those tagged 2 moved as one body. The undoped stacks' and crystalline oxides' values were calculated beforehand in the DFT code, with the same PAW files. A threshold shift is the vacuum step of a blank, which is the same stack with a layer of HfO₂, less this stack's.", "check_against_measurements": "This method missed its check: for six elements, differences between mean shifts were 0.32 V off, where 0.25 was allowed and predicting no change gives 0.44. That supports a large change's direction, and not its size. The other quantities are unchecked. No measured shift was compared for Li. No measured shift was compared for U.", "limits": "There is no silicon channel, gate metal or fixed charge, and the layer was put at the interface by hand. The potentials have no explicit long-range electrostatics. PET-MAD's energies favour large dipoles more than r²SCAN's do, so it probably exaggerates differences between layers. The slab's free faces can set its gap. The melt's height is fixed by an assumed volume for each oxide, which the added thickness mostly repeats.", "note": "This is one small glass. Its step scatters from glass to glass by 0.6 to 1.2 V, depending on the layer, so only the mean of many is a prediction. A state's shares are as the DFT code divides it among the atoms, and another division would give other shares.", "zero_of_the_shifts": "The blank only adds HfO₂ to HfO₂, which should shift nothing, yet its vacuum step lies 0.26 ± 0.05 V from that of the stack with no layer, for an unknown cause. So the zero of these shifts is unsure by about that much, and those from the blank were mostly more negative than the measured ones.", "threshold_shift_of_all_cells_V": {"mean": -0.603, "standard_error": 0.077, "cells": 122, "mean_from_the_stack_with_no_layer": -0.338}, "r2SCAN": {"vacuum_step_hafnia_less_silica_eV": -1.205, "slab_gap_eV": 1.506, "highest_filled_state_shares": {"O": 0.94, "Si": 0.0, "Hf": 0.04, "U": 0.0, "Li": 0.01}, "lowest_empty_state_shares": {"O": 0.1, "Si": 0.0, "Hf": 0.0, "U": 0.9, "Li": 0.0}, "threshold_shift_V": -0.379, "largest_force_left_eV_per_angstrom": 0.119, "dopants": {"Li": {"effective_coordination_number": 3.57, "oxygen_bond_angstrom": 1.976, "share_of_its_oxygens_on_Si": 0.14, "share_of_its_oxygens_on_Hf": 0.93}, "U": {"effective_coordination_number": 4.42, "oxygen_bond_angstrom": 2.019, "share_of_its_oxygens_on_Si": 0.33, "share_of_its_oxygens_on_Hf": 0.5}}, "Si_O_Si_bridges": 44, "oxygens_on_one_Si": 8, "O_O_bonds": 0}, "structure_from_the_learned_potentials": {"cell_angstrom": [10.5, 10.5, 29.0], "elements": "O O Si O O O O Si O O O Si O O O Si O Si Si O O O O O O O Si O Si Si O O O Si O O Si O Si O Si O O O O Si O O Si O Si O O O O Si O O Si O O Si Si O O Si Si O Si Si O O O Hf O Hf O Hf Hf Hf Hf Hf O O O O O Hf O O O O O O O Hf O Hf O Hf O Hf O O Hf O Hf O Hf O O O Hf O O O O Hf O O O O O Hf O Hf Hf O O O Hf O Hf O O O O Hf O Hf O O O O O O O O O O O U O Li O O O O Li U O U Li U Li O", "tags": "0111011001111001111101001101100101010000011001100000110001111011000011011112221212222212111212112221222111221211112221221212112112111111222221211111111111111111111111", "positions_angstrom": [[8.967, 6.445, 8.293], [9.925, 10.268, 12.994], [2.982, 5.179, 13.332], [5.051, 6.62, 9.955], [9.405, 0.626, 8.179], [2.042, 6.499, 13.541], [9.487, 5.122, 10.483], [9.169, 3.607, 6.424], [5.308, 5.463, 5.465], [4.242, 5.497, 12.361], [2.58, 7.222, 16.1], [7.545, 6.937, 11.878], [3.494, 7.817, 11.662], [7.286, 8.563, 8.056], [1.901, 3.538, 7.706], [0.637, 0.214, 12.057], [8.175, 0.35, 10.536], [2.006, 4.339, 9.078], [9.468, 10.433, 9.627], [2.749, 9.52, 9.778], [4.008, 9.13, 7.545], [3.588, 4.714, 9.258], [6.119, 5.39, 7.898], [0.86, 5.498, 8.966], [4.493, 10.231, 11.539], [8.267, 2.977, 10.815], [3.455, 10.267, 8.541], [7.515, 5.308, 12.057], [3.162, 9.328, 11.334], [6.698, 5.622, 6.346], [3.082, 10.198, 5.384], [0.271, 0.32, 10.48], [2.336, 0.606, 7.717], [1.455, 7.004, 14.961], [7.866, 4.524, 5.999], [1.048, 1.76, 12.426], [9.377, 0.523, 6.552], [7.292, 7.122, 5.99], [1.704, 3.716, 6.103], [3.676, 7.601, 5.25], [1.979, 0.696, 6.122], [1.932, 9.777, 12.266], [8.568, 6.922, 15.415], [3.804, 6.419, 7.43], [4.608, 0.813, 9.064], [2.053, 2.777, 11.625], [6.039, 1.772, 11.125], [8.884, 2.026, 6.1], [8.414, 7.812, 8.967], [9.402, 3.874, 8.009], [4.685, 5.792, 8.621], [0.396, 0.261, 5.974], [1.477, 3.33, 10.228], [2.157, 4.017, 12.612], [2.661, 4.949, 5.54], [9.754, 5.168, 8.914], [0.123, 4.007, 5.742], [5.065, 1.556, 14.868], [7.613, 1.62, 11.381], [8.72, 7.546, 12.792], [7.729, 7.391, 10.35], [7.172, 8.71, 6.422], [8.717, 4.306, 11.617], [3.448, 2.062, 11.236], [8.358, 9.813, 6.054], [4.127, 9.036, 5.929], [3.829, 6.07, 5.847], [2.122, 2.226, 5.546], [4.73, 6.807, 11.546], [4.654, 1.122, 10.708], [5.762, 9.239, 5.757], [9.588, 8.848, 9.32], [0.625, 5.764, 15.649], [5.497, 5.02, 19.467], [1.471, 3.492, 17.86], [3.896, 9.322, 22.215], [0.395, 5.441, 23.695], [2.143, 1.486, 23.319], [4.248, 7.642, 17.33], [7.392, 4.078, 22.225], [7.342, 8.368, 18.163], [2.144, 6.738, 23.323], [9.134, 5.489, 21.744], [7.396, 7.886, 23.75], [9.132, 0.238, 21.732], [0.394, 7.884, 23.746], [1.81, 10.49, 17.386], [0.394, 4.075, 22.221], [7.107, 9.28, 20.043], [0.552, 6.2, 18.741], [8.247, 6.57, 18.401], [5.647, 8.208, 21.935], [3.819, 4.063, 20.086], [2.143, 5.488, 21.74], [8.495, 4.001, 15.26], [0.719, 1.548, 16.961], [7.392, 2.633, 23.748], [7.394, 9.324, 22.216], [9.14, 2.962, 21.932], [1.71, 5.443, 17.312], [9.143, 8.208, 21.932], [0.393, 9.323, 22.217], [7.388, 0.191, 23.69], [0.367, 3.959, 20.18], [9.392, 0.287, 19.541], [0.478, 9.35, 20.111], [9.14, 1.488, 23.318], [5.642, 2.962, 21.934], [2.105, 2.837, 19.666], [5.645, 5.49, 21.742], [9.45, 1.548, 17.906], [6.221, 4.105, 17.785], [7.616, 5.548, 16.521], [3.352, 4.618, 14.789], [3.895, 0.188, 23.688], [2.146, 2.959, 21.929], [0.394, 2.632, 23.741], [7.586, 2.422, 17.767], [5.641, 0.239, 21.73], [3.894, 7.883, 23.746], [6.042, 7.404, 12.268], [2.144, 8.209, 21.931], [9.147, 9.273, 18.337], [5.646, 6.737, 23.328], [9.985, 0.618, 15.482], [9.296, 5.135, 19.458], [5.642, 1.484, 23.318], [5.281, 6.897, 19.137], [9.62, 3.958, 12.905], [0.386, 0.191, 23.688], [5.484, 0.423, 19.448], [5.462, 9.392, 18.067], [2.269, 10.058, 19.294], [7.466, 1.312, 19.478], [5.98, 4.6, 15.336], [0.847, 1.268, 19.449], [7.391, 5.442, 23.706], [9.143, 6.739, 23.327], [3.891, 2.631, 23.748], [3.894, 4.075, 22.222], [2.141, 0.236, 21.736], [7.387, 4.423, 20.124], [3.894, 5.441, 23.697], [4.075, 9.526, 20.204], [7.36, 9.646, 13.956], [7.532, 1.593, 15.9], [5.691, 1.492, 17.63], [3.75, 5.411, 17.552], [7.544, 9.396, 16.387], [0.423, 8.25, 14.757], [8.81, 4.158, 17.811], [6.012, 0.08, 15.715], [7.947, 1.683, 12.989], [2.055, 6.908, 20.143], [0.468, 2.874, 15.363], [3.534, 1.339, 19.415], [4.684, 9.142, 15.711], [3.284, 2.475, 16.591], [9.598, 5.39, 14.404], [8.998, 8.856, 14.448], [2.7, 8.114, 18.609], [4.644, 3.527, 16.061], [0.098, 8.09, 18.599], [9.356, 2.331, 14.397], [5.431, 8.28, 20.16], [6.202, 7.003, 16.812]]}, "structure_after_r2SCAN": {"cell_angstrom": [10.5, 10.5, 29.0], "elements": "O O Si O O O O Si O O O Si O O O Si O Si Si O O O O O O O Si O Si Si O O O Si O O Si O Si O Si O O O O Si O O Si O Si O O O O Si O O Si O O Si Si O O Si Si O Si Si O O O Hf O Hf O Hf Hf Hf Hf Hf O O O O O Hf O O O O O O O Hf O Hf O Hf O Hf O O Hf O Hf O Hf O O O Hf O O O O Hf O O O O O Hf O Hf Hf O O O Hf O Hf O O O O Hf O Hf O O O O O O O O O O O U O Li O O O O Li U O U Li U Li O", "tags": "0111011001111001111101001101100101010000011001100000110001111011000011011112221212222212111212112221222111221211112221221212112112111111222221211111111111111111111111", "positions_angstrom": [[8.967, 6.445, 8.293], [9.961, 10.225, 12.998], [3.074, 5.126, 13.311], [5.087, 6.622, 9.943], [9.405, 0.626, 8.179], [2.122, 6.432, 13.527], [9.495, 5.11, 10.482], [9.169, 3.607, 6.424], [5.308, 5.463, 5.465], [4.307, 5.454, 12.315], [2.748, 7.104, 16.054], [7.574, 6.947, 11.9], [3.509, 7.779, 11.641], [7.286, 8.563, 8.056], [1.901, 3.538, 7.706], [0.664, 0.184, 12.048], [8.191, 0.363, 10.539], [2.004, 4.339, 9.079], [9.474, 10.433, 9.624], [2.746, 9.504, 9.767], [4.008, 9.13, 7.545], [3.583, 4.726, 9.265], [6.119, 5.39, 7.898], [0.86, 5.498, 8.966], [4.5, 10.191, 11.512], [8.206, 3.0, 10.812], [3.455, 10.267, 8.541], [7.596, 5.325, 12.126], [3.169, 9.291, 11.314], [6.698, 5.622, 6.346], [3.082, 10.198, 5.384], [0.282, 0.307, 10.479], [2.336, 0.606, 7.717], [1.576, 6.958, 14.955], [7.866, 4.524, 5.999], [1.076, 1.724, 12.426], [9.377, 0.523, 6.552], [7.292, 7.122, 5.99], [1.704, 3.716, 6.103], [3.676, 7.601, 5.25], [1.979, 0.696, 6.122], [1.945, 9.733, 12.253], [8.748, 6.966, 15.427], [3.804, 6.419, 7.43], [4.608, 0.813, 9.064], [2.069, 2.751, 11.622], [6.036, 1.736, 11.164], [8.884, 2.026, 6.1], [8.414, 7.812, 8.967], [9.402, 3.874, 8.009], [4.685, 5.792, 8.621], [0.396, 0.261, 5.974], [1.485, 3.334, 10.241], [2.219, 3.964, 12.635], [2.661, 4.949, 5.54], [9.754, 5.168, 8.914], [0.123, 4.007, 5.742], [5.193, 1.43, 14.887], [7.616, 1.62, 11.391], [8.728, 7.592, 12.834], [7.763, 7.388, 10.372], [7.172, 8.71, 6.422], [8.743, 4.288, 11.62], [3.452, 2.028, 11.22], [8.358, 9.813, 6.054], [4.127, 9.036, 5.929], [3.829, 6.07, 5.847], [2.122, 2.226, 5.546], [4.762, 6.792, 11.53], [4.662, 1.094, 10.705], [5.762, 9.239, 5.757], [9.586, 8.849, 9.318], [0.743, 5.714, 15.64], [5.68, 4.907, 19.447], [1.63, 3.348, 17.82], [4.072, 9.16, 22.177], [0.57, 5.279, 23.657], [2.319, 1.324, 23.28], [4.424, 7.544, 17.264], [7.567, 3.916, 22.187], [7.509, 8.231, 18.15], [2.32, 6.576, 23.285], [9.31, 5.326, 21.706], [7.572, 7.724, 23.712], [9.308, 0.076, 21.694], [0.57, 7.722, 23.708], [1.984, 10.459, 17.344], [0.569, 3.913, 22.182], [7.281, 9.111, 20.018], [0.766, 6.05, 18.693], [8.46, 6.444, 18.365], [5.823, 8.046, 21.896], [3.998, 3.931, 20.033], [2.319, 5.325, 21.702], [8.682, 4.078, 15.187], [0.817, 1.464, 16.966], [7.567, 2.471, 23.71], [7.569, 9.162, 22.177], [9.316, 2.8, 21.894], [1.89, 5.297, 17.247], [9.319, 8.046, 21.893], [0.568, 9.161, 22.179], [7.564, 0.029, 23.652], [0.541, 3.817, 20.138], [9.557, 0.115, 19.53], [0.666, 9.195, 20.063], [9.315, 1.325, 23.28], [5.818, 2.799, 21.896], [2.291, 2.699, 19.634], [5.821, 5.328, 21.704], [9.573, 1.403, 17.93], [6.41, 4.067, 17.715], [7.816, 5.472, 16.504], [3.516, 4.566, 14.758], [4.071, 0.026, 23.65], [2.321, 2.796, 21.891], [0.57, 2.469, 23.703], [7.751, 2.345, 17.876], [5.817, 0.076, 21.692], [4.07, 7.721, 23.708], [6.062, 7.397, 12.275], [2.32, 8.046, 21.893], [9.32, 9.115, 18.315], [5.821, 6.575, 23.29], [10.074, 0.579, 15.463], [9.497, 4.997, 19.425], [5.818, 1.322, 23.28], [5.55, 6.779, 19.074], [9.697, 3.874, 12.855], [0.562, 0.028, 23.65], [5.653, 0.282, 19.464], [5.64, 9.294, 18.022], [2.443, 9.938, 19.248], [7.631, 1.152, 19.533], [6.18, 4.592, 15.24], [1.014, 1.139, 19.422], [7.566, 5.279, 23.668], [9.318, 6.576, 23.289], [4.066, 2.468, 23.71], [4.07, 3.913, 22.184], [2.317, 0.074, 21.697], [7.569, 4.22, 20.052], [4.069, 5.278, 23.659], [4.249, 9.368, 20.167], [7.463, 9.667, 14.024], [7.673, 1.722, 15.921], [5.884, 1.39, 17.665], [3.936, 5.321, 17.504], [7.714, 9.404, 16.421], [0.58, 8.228, 14.748], [9.017, 4.034, 17.768], [6.132, 0.02, 15.781], [7.993, 1.677, 12.988], [2.214, 6.785, 20.096], [0.527, 2.827, 15.376], [3.715, 1.202, 19.408], [4.807, 9.071, 15.694], [3.553, 2.504, 16.61], [9.791, 5.363, 14.3], [9.112, 8.837, 14.497], [2.888, 8.018, 18.541], [4.881, 3.525, 16.003], [0.268, 7.939, 18.56], [9.402, 2.305, 14.417], [5.6, 8.125, 20.139], [6.405, 6.938, 16.753]]}, "run_times": ["melt and quench of 2 cells with the learned potential PET-MAD, 64 runs (166 atoms): 2,204 to 5,526 s each on 4 vCPUs (AMD EPYC, Intel Xeon).", "r²SCAN relaxation, 127 runs (166 atoms): 460 to 5,782 s each on 16 vCPUs (AMD EPYC, Intel Xeon).", "HSE06 single point, 4 runs (166 atoms): 668 to 1,312 s each on 16 vCPUs (AMD EPYC, Intel Xeon)."]}